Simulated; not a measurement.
{"formula": "Ba3BN3", "space_group": "P4/mmm", "property": "lattice thermal conductivity", "of": {"temperature_K": 300}, "method": {"name": "harmonic phonons by finite displacements in r²SCAN", "program": "Our DFT code for the forces and phonopy 4.13 for the interpolation, with our own scripts for the force constants and sums", "known_error": "In our tests of r²SCAN, 11 of 136 crystals with a measured structure had an imaginary mode, and in 7 crystals whose lowest mode was at 20i to 73i cm⁻¹, VASP's lay within 9 cm⁻¹ of it."}, "caution": "Some of these results are doubtful; see the notes after them.", "structure": {"cell": {"a": 4.127, "c": 8.67}, "sites": [["Ba", "1a", 0, 0, 0], ["Ba", "2h", 0.5, 0.5, 0.29], ["B", "1b", 0, 0, 0.5], ["N", "1c", 0.5, 0.5, 0], ["N", "2g", 0, 0, 0.3439]], "relaxed_in": "r²SCAN", "starting_structure": "a calculated one from the Open Quantum Materials Database"}, "values": {"conductivity_W_per_m_K": null}, "ground_state": {"method": "r²SCAN", "program": "our DFT code", "energy_above_hull_meV_per_atom": 8, "magnetic_order": "none"}, "notes_on_the_results": {"notes": ["No conductivity was calculated, since the Boltzmann equation needs every phonon to be real.", "There are imaginary modes at 2 of the 7 wavevectors that were calculated. The lowest calculated mode is 129i cm⁻¹ at Z. It has 95% of its kinetic energy on N, and moves the atoms mostly perpendicular to c. N moves furthest. So the crystal would distort at 0 K, unless zero-point motion prevents it. Heat can make such a structure stable, which harmonic phonons can't show.", "The remaining notes are on the crystal's structure and ground state.", "At its size, the gap in r²SCAN is typically 20 to 40% too narrow, by our tests, and can be under half the real one."]}, "run_times": {"this_property": ["Our DFT code, r²SCAN single point (7 atoms, 512 k-points): 13 s on 4 vCPUs (AMD EPYC).", "Our DFT code, r²SCAN single point, 34 runs: from 11 s (7 atoms, 512 k-points) to 72 s (28 atoms, 128 k-points) on 16 vCPUs, summing to 16 min.", "Our DFT code, r²SCAN DFPT permittivity and Born charges with their ground state (7 atoms, 144 k-points, 864-point k-mesh for the density and further k-points of its own for the field's response): 17 s on 16 vCPUs (AMD EPYC).", "phonopy, phonon spectrum and thermal properties from given force constants (7 atoms): 3 s on 4 vCPUs (Intel Xeon).", "phonopy, phonon density of states from given force constants (7 atoms): 2 s on 4 vCPUs (Intel Xeon).", "Together these used 4.4 vCPU-hours."]}}